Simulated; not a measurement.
{"formula": "Ba3CoTa2O9", "space_group": "P-3m1", "property": "lattice thermal conductivity", "of": {"temperature_K": 600}, "method": {"name": "the phonons' Boltzmann equation with three-phonon, four-phonon and isotope scattering but none by spins, and wave-like tunnelling between branches, on forces from r²SCAN+U", "program": "The DFT code, phono3py 4.13 and FourPhonon 1.3, with our own scripts for the force constants", "known_error": "In our test of r²SCAN near 300 K on 44 crystals that are bonded in three dimensions, it lay typically 13% above single crystals' measured values and 50% above polycrystals', and one in ten was off by a factor of 2. None of those was a metal or a magnet, or held hydrogen."}, "notes": ["The crystal is taken as perfectly ordered, and any mixing of its elements on one kind of site, as in a solid solution, would usually lower the conductivity, and greatly if their masses differ widely.", "The conductivity is a mean over directions, for the perfect lattice as it is at 0 K, whether or not that survives to this temperature.", "The force constants were fitted to the forces in 44 randomly displaced supercells, with Born charges found by perturbation theory with PBEsol+U, on the crystal as relaxed in that, with a U of 3.32 eV on Co.", "The strongest bonds set the cubic forces' share, which says little of a loosely held atom.", "The carriers' medians are weighted by the heat that each mode carries, and that of the free path needn't be the product of the other two. These medians follow whichever modes still carry the heat, so more scattering can raise them.", "Branches are counted from the lowest at each wavevector.", "The phonons' mesh has 567 wavevectors, and a listed mode's share of the heat is that of all its equivalent wavevectors together. The modes nearest Γ also stand for the longer waves that the mesh misses, so their shares, and those of the lowest frequencies, depend on the mesh.", "Tunnelling between branches is in the conductivity, and is left out of the shares of the heat and of the medians.", "An element's sites are numbered in the order in which the structure lists them.", "The heat capacity and the diffusivity too are the vibrations' alone.", "Wavevectors q are in the reciprocal axes of the conventional cell.", "The values leave out spin–orbit coupling.", "The remaining notes are on the crystal's structure and ground state.", "In our tests on oxides, the gap in r²SCAN with a U missed measured ones by 0.5 eV on average, and was about as often too wide as too narrow.", "r²SCAN+U can choose the wrong magnetic order, or give one to a crystal that really has none."], "caution": "Some of these results are doubtful; see the notes after them.", "values": {"conductivity_W_per_m_K": 3.0, "conductivity_by_axis_W_per_m_K": {"a": 3.2, "b": 3.2, "c": 2.6}, "isotopically_pure_conductivity_W_per_m_K": 3.0, "conductivity_in_100_nm_grains_W_per_m_K": 2.5, "conductivity_by_axis_within_one_100_nm_grain_W_per_m_K": {"a": 2.7, "b": 2.7, "c": 2.2}, "frequency_below_which_heat_is_carried_in_100_nm_grains_cm-1": {"50%": 83, "90%": 348}, "percent_of_heat_by_the_lowest_three_branches_in_100_nm_grains": 52, "lattice_thermal_diffusivity_mm2_per_s": 1.0, "isochoric_heat_capacity_MJ_per_m3_K": 2.84, "heat_carriers": {"median_free_path_nm": 9.2, "median_speed_km_per_s": 2.6, "median_lifetime_ps": 3.6, "percent_of_heat_capacity_that_carries_half_the_heat": 1.1}, "frequency_below_which_heat_is_carried_cm-1": {"50%": 71, "90%": 325}, "percent_of_heat_by_frequency_cm-1": {"0 to 50": 34, "50 to 100": 29, "100 to 150": 10, "150 to 200": 6, "200 to 250": 4, "250 to 300": 4, "300 to 350": 5, "350 to 400": 5, "over 400": 3}, "percent_of_heat_by_branch": {"1": 15, "2": 21, "3": 24, "4": 1, "5": 1, "6": 1, "7 to 45": 37}, "modes_that_carry_the_most_heat": [{"branch": 3, "at": "q = (1/9, 0, 0)", "equivalent_wavevectors": 6, "frequency_cm-1": 43, "speed_km_per_s": 5.6, "lifetime_ps": 15, "percent_of_heat": 7.7}, {"branch": 2, "at": "q = (1/9, 0, 0)", "equivalent_wavevectors": 6, "frequency_cm-1": 24, "speed_km_per_s": 3.1, "lifetime_ps": 23, "percent_of_heat": 3.7}, {"branch": 3, "at": "q = (0, 0, 1/7)", "equivalent_wavevectors": 2, "frequency_cm-1": 40, "speed_km_per_s": 5.8, "lifetime_ps": 19, "percent_of_heat": 3.4}, {"branch": 3, "at": "q = (1/9, 0, 1/7)", "equivalent_wavevectors": 6, "frequency_cm-1": 56, "speed_km_per_s": 5.3, "lifetime_ps": 8.5, "percent_of_heat": 3.3}, {"branch": 2, "at": "q = (0, 1/9, 1/7)", "equivalent_wavevectors": 6, "frequency_cm-1": 34, "speed_km_per_s": 3.1, "lifetime_ps": 18, "percent_of_heat": 2.4}, {"branch": 2, "at": "q = (1/9, 0, 1/7)", "equivalent_wavevectors": 6, "frequency_cm-1": 33, "speed_km_per_s": 3.2, "lifetime_ps": 16, "percent_of_heat": 2.3}, {"branch": 1, "at": "q = (1/9, 0, 0)", "equivalent_wavevectors": 6, "frequency_cm-1": 22, "speed_km_per_s": 3.0, "lifetime_ps": 15, "percent_of_heat": 2.1}, {"branch": 3, "at": "q = (1/9, 1/9, 1/7)", "equivalent_wavevectors": 12, "frequency_cm-1": 78, "speed_km_per_s": 4.6, "lifetime_ps": 4.3, "percent_of_heat": 2.1}], "heat_capacity_weighted_anharmonic_linewidth_percent_of_frequency": 3.8, "cubic_forces_at_classical_thermal_displacements_percent_of_harmonic": 21, "four_phonon_percent_of_heat_carrying_phonons_scattering": 11, "tunnelling_percent_of_conductivity": 20}, "structure": {"cell": {"a": 5.781, "c": 7.12}, "sites": [["Ba", "1a", 0, 0, 0], ["Ba", "2d", "1/3", "2/3", 0.3386], ["Co", "1b", 0, 0, 0.5], ["Ta", "2d", "1/3", "2/3", 0.8245], ["O", "3e", 0.5, 0, 0], ["O", "6i", 0.1724, 0.8276, 0.6763]], "relaxed_in": "r²SCAN+U (U = 2.3 eV on Co)", "starting_structure": "a calculated one from the Materials Project"}, "ground_state": {"method": "r²SCAN+U", "program": "dft", "energy_above_hull_meV_per_atom": 0, "magnetic_order": "antiferromagnetic", "kind_of_order_is_decided_in_this_method": false}, "notes_on_the_results": {"notes": ["Those differ slightly, which adds to the error of any difference between the runs, and can by itself fail a check.", "The forces are those of the antiferromagnetic state that was calculated, at 0 K. Its spins or orbitals then have less symmetry than the crystal, so the fit averages the force constants over their domains, and misses the harmonic forces by 0.5%. Heat that the spins carry is left out, and so is their scattering of phonons. That scattering would lower the lattice's part, above all where the spins are disordered. In our test at 300 K, MnF₂, MnO and MnTe, and NiO and Fe₂O₃ with a U, came out at 0.7 to 1.4 times their measured conductivities, but Cr₂O₃ at 3.4 times.", "The conductivity would be 11% higher without four-phonon scattering, and unchanged in the relaxation-time approximation.", "Our own correction for the longest sound waves, which phono3py's mesh samples poorly, gives 10% of the conductivity.", "The grains' walls are taken to scatter every phonon. The conductivity in grains includes 0.59 W/(m K) of tunnelling, which was calculated again with the walls' scattering added to the modes' widths. The values by axis within one grain include tunnelling.", "Tunnelling isn't calculated again for the mean values without four-phonon scattering and with one isotope of each element, but is held at 0.59 W/(m K).", "By the fitted force constants, the lowest optical mode at Γ is 97 cm⁻¹, moving the atoms mostly along c, with 89% of its kinetic energy on Ba (74% on Ba1 and 15% on Ba2); and the lowest mode of the waves that double the cell, at A, is 53 cm⁻¹, moving the atoms mostly perpendicular to c, with 47% of its kinetic energy on Ba (26% on Ba1 and 21% on Ba2), 42% on Ta and 11% on O. A mode can be low because its atoms are heavy, so these shares needn't show which atom is held most loosely.", "A separate calculation of its harmonic spectrum, by frozen waves, found no imaginary mode at its own wavevectors.", "The remaining notes are on the crystal's structure and ground state.", "The magnetic order is undecided, since the lowest states are too close to rank with confidence.", "The gap depends on the order: in r²SCAN+U and on the same k-points, another state, with a net moment of 3.0 μB per formula unit, has a gap that is 0.31 eV narrower."]}, "run_times": {"this_property": ["Drawing of randomly displaced supercells: 2 s on 4 vCPUs (Intel Xeon).", "r²SCAN+U single point, 47 runs (spin-polarised): from 41 s (90 atoms, 4 k-points) to 23 min (150 atoms, 6 k-points) on 16 vCPUs (AMD EPYC), summing to 2.2 h.", "r²SCAN+U single point (150 atoms, 2 k-points, spin-polarised): 13 min on 16 vCPUs (AMD EPYC).", "PBEsol+U single point, 2 runs (30 atoms, 24 k-points, spin-polarised): 26 to 31 s each on 4 vCPUs (AMD EPYC).", "PBEsol+U single point (30 atoms, 96 k-points, spin-polarised): 21 s on 16 vCPUs (AMD EPYC).", "PBEsol+U search for the lowest filling of the orbitals (30 atoms, 8 k-points, spin-polarised, light settings): 1.8 min on 4 vCPUs (AMD EPYC).", "PBEsol+U relaxation (30 atoms, 24 k-points, spin-polarised, 6 steps): 19 s on 16 vCPUs (AMD EPYC).", "PBEsol+U single point with band energies, 2 runs (30 atoms, 96 k-points, spin-polarised): 29 s (bands at 26 k-points) and 34 s (bands at 73 k-points) on 16 vCPUs (AMD EPYC).", "PBEsol+U DFPT permittivity and Born charges with their ground state (30 atoms, 36 k-points, further k-points of its own for the field's response, spin-polarised): 2.7 min on 16 vCPUs (AMD EPYC).", "phono3py and FourPhonon, phonon Boltzmann transport with three-phonon scattering and randomly sampled four-phonon processes, after a fit of force constants to given forces (15 atoms, 567 three-phonon q-points): 3.6 min on 16 vCPUs (Intel Xeon).", "Together these used 41 vCPU-hours."]}}